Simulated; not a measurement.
{"formula": "Ag5SbS4", "space_group": "Cmc2_1", "property": "relaxed structure and formation energy", "method": {"name": "r²SCAN", "program": "dft", "known_error": "On compounds other than oxides and halides in our tests, it missed measured formation enthalpies by 0.06 eV per atom and volumes by 1.6% on average. Its competing phases and elements may have used any of our builds. Put on one zero, their energies agreed within 0.13 meV per atom in nine of ten, but about one magnetic run in fifty ended in another state."}, "notes": ["A learned potential took the relaxation's first steps, and DFT finished it. No distortion of lower symmetry was looked for, except any that an order of spins or orbitals brings, so the crystal may be unstable against one.", "The values with spin–orbit coupling rest on a further run, with no atom moved. All the others leave it out.", "The hull is built from a list of measured and predicted phases of these elements, in the same method. Most of those were relaxed by a learned potential and then loosely by DFT, which in a few left the potential's cell as it was.", "In our tests the cohesive energies of 22 transition metals missed by 0.4 eV per atom on average, and a compound carries its elements' errors in proportion.", "A label such as Ag1 counts that element's sites, in the structure's order.", "The formation energy is relative to fcc Ag, rhombohedral Sb and orthorhombic S₈.", "Our list of phases has no other structure of this formula, so none was compared.", "r²SCAN puts Cu's and Ag's filled d levels too high, so such a compound's gap is typically 0.6 to 1.1 eV too narrow, and can close."], "structure": {"cell": {"a": 7.79, "b": 12.387, "c": 8.811}, "sites": [["Ag", "4a", 0, 0.1426, 0], ["Ag", "8b", 0.1927, 0.0592, 0.3485], ["Ag", "8b", 0.1845, 0.3776, 0.161], ["Sb", "4a", 0, 0.3267, 0.5645], ["S", "4a", 0, 0.0254, 0.6522], ["S", "4a", 0, 0.4843, 0.9713], ["S", "8b", 0.2318, 0.2659, 0.3974]], "relaxed_in": "r²SCAN", "before_relaxation": {"source": "a measured one from the Crystallography Open Database", "space_group": "Cmc2_1", "cell": {"a": 7.833, "b": 12.458, "c": 8.527}, "sites": [["Ag", "4a", 0, 0.1451, 0], ["Ag", "8b", 0.1861, 0.0648, 0.3393], ["Ag", "8b", 0.1856, 0.3769, 0.1554], ["Sb", "4a", 0, 0.3309, 0.5687], ["S", "4a", 0, 0.0276, 0.6461], ["S", "4a", 0, 0.4858, 0.964], ["S", "8b", 0.2294, 0.267, 0.4008]]}}, "values": {"formation_energy_eV_per_atom": -0.182, "energy_above_hull_meV_per_atom": 8, "cohesive_energy_eV_per_atom": 3.05, "band_gap_eV": 1.01, "gap_is_direct": true, "least_direct_gap_eV": 1.01, "density_g_per_cm3": 6.17, "volume_Å3_per_atom": 21.25, "magnetic_order": "none", "formation_energy_with_spin_orbit_eV_per_atom": -0.178, "band_gap_with_spin_orbit_eV": 0.98, "least_direct_gap_with_spin_orbit_eV": 1.0, "dimensions_of_bonding": 3, "is_polar": true, "nearest_neighbours_Å": {"Sb–S": 2.45, "Ag–S": 2.48}, "neighbours": {"Ag1": "4 S (1 at 2.48, 2 at 2.54 and 1 at 3.39 Å) and 2 Ag at 3.21 Å [AgS₃ trigonal plane]", "Ag2": "4 S (3 at 2.52 to 2.68 and 1 at 3.10 Å) and 4 Ag at 2.95 to 3.21 Å [1 more S at 3.71 Å]", "Ag3": "4 S at 2.53 to 3.00 Å and 3 Ag (1 at 2.87, 1 at 2.95 and 1 at 3.02 Å) [AgS₄, with angles of 86 to 154°; 1 more S at 3.53 Å]", "Sb": "3 S (2 at 2.45 and 1 at 2.48 Å) [SbS₃ trigonal pyramid]", "S1": "8 Ag (5 at 2.48 to 2.74 and 3 at 3.10 to 3.39 Å)", "S2": "1 Sb at 2.48 Å and 4 Ag (2 at 2.57 and 2 at 2.68 Å)", "S3": "1 Sb at 2.45 Å and 4 Ag (3 at 2.53 to 2.61 and 1 at 3.00 Å)"}, "shortest_distances_of_other_pairs_Å": {"Ag–Sb": 3.63}, "lowest_mixture_of_other_formulas": [{"formula": "Ag3SbS3", "space_group": "P2_1/c", "share_of_atoms": 0.7, "formation_energy_eV_per_atom": -0.218, "structure_is_from": "the Materials Project"}, {"formula": "Ag2S", "space_group": "Cmcm", "share_of_atoms": 0.3, "formation_energy_eV_per_atom": -0.125, "structure_is_from": "the Materials Project"}], "energy_above_that_mixture_meV_per_atom": 8}, "measured": ["Measured at an unlisted temperature: a = 7.833 Å, b = 12.458 Å and c = 8.527 Å (Leitl et al., Mineralogical Magazine, 2009; COD 9013429). The relaxed volume is 2.2% larger. In the measured cell, the relaxed fractional coordinates put every atom within 0.11 Å of its measured place.", "Measured: band gap 1.62 eV (stephanite, powder, diffuse reflectance spectroscopy).", "Measured: band gap 1.6 eV (stephanite).", "Measured: density 6.25 g/cm³ (stephanite, specific gravity).", "Measured: density 6.26 g/cm³ (stephanite).", "Measured: density 6.2 g/cm³ (stephanite, specific gravity of mineral).", "Measured: volume 21.06 Å³/atom (diffraction).", "Measured: volume 20.80 Å³/atom (diffraction).", "Measured: volume 20.87 Å³/atom (diffraction)."], "notes_on_the_results": {"notes": ["Through its 4 S, Ag1 shares edges with 4 Ag, and corners with 12 Ag (Ag–S–Ag 79 to 148°) and 2 Sb. Through its 4 S, Ag2 shares a face with 1 Ag, edges with 2 Ag, and corners with 13 Ag (Ag–S–Ag 68 to 160°) and 2 Sb. Through its 4 S, Ag3 shares a face with 1 Ag, an edge with 1 Ag, and corners with 11 Ag (Ag–S–Ag 68 to 174°) and 3 Sb. Through its 3 S, Sb shares corners with 12 Ag.", "The relaxed crystal is itself among the listed phases, one from the Materials Project, and the Materials Project or the COD lists a sample in its space group.", "No moments survive from a start with parallel spins.", "The band gap is direct, at Γ."]}, "run_times": {"relaxation_and_ground_state": ["r²SCAN single point, 3 runs (20 atoms): from 13 s (16 k-points) to 47 s (96 k-points) on 4 vCPUs (AMD EPYC), summing to 89 s.", "r²SCAN relaxation (20 atoms, 3×3×3 k-mesh, 7 steps): 16 s on 16 vCPUs (AMD EPYC).", "r²SCAN single point with band energies (20 atoms, 36 k-points, bands at 54 k-points): 20 s on 16 vCPUs (AMD EPYC).", "r²SCAN single point with band energies (20 atoms, 36 k-points, bands at 11 k-points): 36 s on 4 vCPUs (AMD EPYC).", "r²SCAN+SOC single point with band energies (20 atoms, 16 k-points, bands at 13 k-points): 36 s on 16 vCPUs (AMD EPYC).", "Together these used 28 vCPU-minutes."]}}